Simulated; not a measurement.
{"fragment": "Mo(CO)6", "formula": "MoC6O6", "covered_by": "H*, 8 in the cell, or 4.8 a nm²", "face": "tetragonal MoSi₂(112)", "about": "Part of a network of reactions for the thermal atomic layer deposition of MoSi2 on itself. The slab was cut from the crystal at rev-vdW-DF2's lattice (a = 3.215, c = 7.867 Å), and is 8.3 Å thick, with its lowest 57% of atoms held and Si outermost. In rev-vdW-DF2 it had the lowest surface energy of 19 endings of 9 low-index faces that aren't polar, each in its smallest cell, at chemical potentials midway between those of the film's equilibria with its two neighbouring solids. In rev-vdW-DF2's tests of this slab with Cl, CO and an adatom, a finer k-mesh than the energies' moved an energy of adsorption by up to 0.02 eV (1.8%), a wider cell (where the site was the same) by 0.03 eV (2.3%), and more held layers by 0.09 eV (7.4%), where the percentages are of those energies' mean size. Its outer atoms shift off their symmetric places, in patterns that lie within 0.02 eV a cell of one another. The film is taken to be this form of the crystal, though it may grow in another, or be amorphous.", "method": "Plane-wave PAW DFT in our DFT code. rev-vdW-DF2 made the structures and vibrations, from starts that learned potentials proposed, and r²SCAN+rVV10, optB88-vdW and RPBE are single points on those structures. optB88-vdW is close kin to rev-vdW-DF2, so their agreement shows little. RPBE has no dispersion, so it binds large fragments too weakly, to the slab and to each other. A star marks what is adsorbed. Energies are electronic, with no zero-point energy unless they say so. PET-MAD ran with D3 dispersion. The slab is Mo32Si80, with its lowest 64 atoms held, in a cell of 1.65 nm² by 27.5 Å, with a dipole correction. Its k-mesh is 2×2 shifted for structures and 2×2 shifted for energies, which are extrapolated from a Gaussian smearing of 0.2 eV. Each energy had a search for lower electronic states. rev-vdW-DF2's also tested for a magnet, and the other methods have spin only where it found one. In a bond or a structure the slab's atoms are marked (s) and the layer's (l), and z is from the slab's highest atom under the layer alone. Atoms count as bonded within 1.22 times the sum of their covalent radii plus 0.1 Å, and hollows of different stacking aren't told apart. Wavenumbers are with the slab held still, so by the reduced mass the stretch of a bond to one of its atoms is too low, by up to about half where that atom is much the lighter. The layer is held still too, so the stretch of a heavy atom's bond to one of its light atoms can be several times too low. The layer's copies are spectators, and whatever the equation names is added to them. Every structure has that same count, which stay whole on the slab but are arranged anew, and its energy is taken against the layer alone, as its own search arranged it, which needn't be the lowest way. What is added can squeeze the spectators into the rest of a small cell, which can cost more than on a wide face at this coverage. Only a metal atom that is added, bare or in a complex, may bond to spectators, and not if one of its ligands is their like. Any other bond to one counts as another species, and so as another step. Whether such a layer would form, or last at a process's temperature, isn't tested here.", "the_layer_alone_in_rev-vdW-DF2": {"copies_by_their_bonds": {"H to 1 Si": 7, "H to 1 Mo and 1 Si": 1}}, "known_errors": ["Against 9 binding energies of H, O and small molecules on Ru, Rh and Ir, derived from measurements, the mean absolute error was 0.33 eV (29% of the mean size) in rev-vdW-DF2, 0.49 (43%) in r²SCAN+rVV10, 0.33 (29%) in optB88-vdW and 0.29 (25%) in RPBE. In rev-vdW-DF2, all of them were too strong. RPBE's error is mostly that of NH₃ and two alkanes, which it binds too weakly or not at all. In rev-vdW-DF2, 7 differences between them of over 0.2 eV (0.61 on average) were 25% off, and 100% had the right sign. So rev-vdW-DF2 missed our pass mark (0.2 eV and 25%, with differences under 50% off and 85% right in sign). Trends between faces are barely tested. No measured case had a halogen, a precursor or a large ligand, or was on Mo or a compound.", "In all 26 whole reactions that were checked against tabulated enthalpies (of metal halides, carbonyls and RuO₄), all four methods put the way from the gaseous precursor to the film too far uphill, by a mean 1.6 to 1.9 eV a molecule (47% to 57% of the mean size). Their spread doesn't show this error, and how it's shared among the steps is unknown.", "That check is of clean faces. Among spectators only two values were checked, water's binding among O on Ru and CO's barrier to burning among O on Rh (with 0.44 of a layer, against the measured 0.5), and the mean absolute error was 0.18 eV (20% of the mean size) in rev-vdW-DF2, 0.33 (37%) in r²SCAN+rVV10, 0.18 (21%) in optB88-vdW and 0.27 (30%) in RPBE. These are too few for a pass.", "A lower arrangement may exist. A fragment that is no step's reactant has seldom had such a start.", "Of 161 random states and tops on covered faces, a search twice as long from another seed found one lower by over 0.1 eV for 29 (18%), by 1.12 eV at most, and only a higher one for 25. It found one for 1 of the 2 that had none.", "In 14 random cases with no spin in the narrower cells, VASP's r²SCAN+rVV10 gave the saddles' heights over their two ends within 0.008 eV of this program's on average (1.0% of their mean size), and 0.04 eV at worst."], "search": "The learned potential PET-MAD relaxed 56 starts, and then 32 changes to the lowest. The starts brought the free molecule down onto the layer or into a hole in it, or took its poses from the clean face, so a lower form may lie behind a barrier. One more had DFT's state on the clean face, held while the spectators settled. Another learned potential relaxed the lowest again. DFT relaxed 6 of the proposed structures.", "reaction": "Mo(CO)6(g) → Mo(CO)6*", "its_energy_eV": {"covered": {"rev-vdW-DF2": -0.46, "r²SCAN+rVV10": -0.52, "optB88-vdW": -0.62, "RPBE": 0.28, "range": "0.90 eV, 191% of their mean size (0.16 eV without RPBE)", "signs": "differ, but only by RPBE's"}, "clean": {"rev-vdW-DF2": -0.54, "r²SCAN+rVV10": -0.63, "optB88-vdW": -0.64, "RPBE": 1.01}}, "rise_from_the_clean_face_eV": {"rev-vdW-DF2": 0.08, "r²SCAN+rVV10": 0.1, "optB88-vdW": 0.02, "RPBE": -0.73, "range": "0.83 eV, 357% of their mean size (0.08 eV without RPBE)", "signs": "differ, but only by RPBE's"}, "in_rev-vdW-DF2": {"bonded": "it lies clear of the slab", "bonded_on_the_clean_face": "Mo to 1 Si; C to 2 Si; O to 1 Si", "bonds_to_the_slab_Å": "none, and the nearest contact is 3.32 Å", "own_bonds_Å": {"Mo1–C2": 2.06, "C2–O3": 1.15, "Mo1–C4": 2.06, "C4–O5": 1.15, "Mo1–C6": 2.06, "C6–O7": 1.15, "Mo1–C8": 2.06, "C8–O9": 1.15, "Mo1–C10": 2.06, "C10–O11": 1.15, "Mo1–C12": 2.06, "C12–O13": 1.15}, "bader_charge_e": -0.06, "bader_charges_e": {"Mo1": 1.4, "C2": 0.87, "O3": -1.1, "C4": 0.87, "O5": -1.1, "C6": 0.87, "O7": -1.1, "C8": 0.86, "O9": -1.12, "C10": 0.86, "O11": -1.12, "C12": 0.86, "O13": -1.12}, "work_function_eV": {"the_layer_alone": 4.91, "with_it": 4.83}, "wavenumbers_cm-1": "11 12 21 26 31 34 57 61 62 74 78 81 84 85 91 330 331 335 382 384 385 398 400 414 465 465 466 506 507 510 596 596 598 1969 1970 1986 2004 2005 2096", "to_the_nearest_spectators_Å": ["O9–H(l) 3.02", "O11–H(l) 3.07", "O9–H(l) 3.12"], "structure_Å": "Mo1 0.00 0.00 4.21; C2 -0.48 -1.55 5.48; O3 -0.75 -2.41 6.19; C4 1.46 0.61 5.53; O5 2.26 0.95 6.28; C6 -1.35 1.22 5.18; O7 -2.10 1.90 5.72; C8 0.50 1.58 2.99; O9 0.78 2.49 2.34; C10 -1.54 -0.61 2.98; O11 -2.45 -0.95 2.37; C12 1.39 -1.22 3.31; O13 2.20 -1.91 2.86; H(l) 0.51 5.37 1.49; H(l) -4.00 0.86 0.43; H(l) 3.76 2.09 1.49"}, "notes": ["Mo(CO)6* is bound differently on the clean face (Mo to 1 Si; C to 2 Si; O to 1 Si), so the two faces' values are of unlike states."], "doubts": ["Some of these results are doubtful; see the notes after them."], "notes_on_the_results": {"doubts": ["In rev-vdW-DF2 1 of 4 starts of Mo(CO)6* on the clean face didn't stay as they were. The lowest of those became Mo(CO)5* + CO*, 0.20 eV below the given state, which may be short-lived."]}, "run_times": ["a search for a fragment's layers with the learned potential PET-MAD (151 atoms): 2,622 s on 16 vCPUs (AMD EPYC).", "anneals by molecular dynamics, and relaxations with a learned potential, and not DFT (120 atoms): 87 s on one shared H100.", "relaxations with a learned potential, and not DFT, 2 runs (120 to 133 atoms): 2 to 3 s each on one shared H100.", "rev-vdW-DF2 relaxation of a slab in our DFT code, 10 runs (120 to 133 atoms): 91 to 947 s each on 16 vCPUs (AMD EPYC, Intel Xeon).", "rev-vdW-DF2 single point on a slab in our DFT code, with a search for lower electronic states, 7 runs (120 to 133 atoms): 25 to 626 s each on 16 vCPUs (AMD EPYC, Intel Xeon).", "a search for a fragment's poses with the learned potential PET-MAD (125 atoms): 2,367 s on 16 vCPUs (AMD EPYC).", "a search for a fragment's poses among spectators with the learned potential PET-MAD (133 atoms): 1,581 s on 16 vCPUs (Intel Xeon).", "a search for spectators' places around a held fragment with the learned potential PET-MAD (133 atoms): 159 s on 16 vCPUs (AMD EPYC).", "r²SCAN+rVV10 single point on a slab in our DFT code, with a search for lower electronic states, 4 runs (120 to 133 atoms): 76 to 439 s each on 16 vCPUs (AMD EPYC, Intel Xeon).", "optB88-vdW single point on a slab in our DFT code, with a search for lower electronic states, 4 runs (120 to 133 atoms): 39 to 106 s each on 16 vCPUs (AMD EPYC, Intel Xeon).", "RPBE single point on a slab in our DFT code, with a search for lower electronic states, 4 runs (120 to 133 atoms): 27 to 77 s each on 16 vCPUs (AMD EPYC, Intel Xeon).", "rev-vdW-DF2 force constants of an adsorbate by finite differences in our DFT code, 3 runs (133 atoms): 529 to 756 s each on 16 vCPUs (AMD EPYC).", "rev-vdW-DF2 relaxation with a molecule's height held in our DFT code, with the learned potential PET-MAD choosing the steps, 2 runs (133 atoms): 335 to 409 s each on 16 vCPUs (AMD EPYC, Intel Xeon)."]}